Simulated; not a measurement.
{"series": "A free film of a compound in the phase tetragonal (P4₂/nmc) with (110) faces, 7 layers of cations thick, at its crystal's own lattice, bare", "what_changes": "the compound", "about": "These values are gathered from the members' own records, and the series may have further members that aren't given here. A pair of members is compared in the methods that have both. The methods disagree on it if two put it in opposite orders, each by more than any stated margin, and it's otherwise too close to tell if one is within that margin. Signs are counted likewise. A percentage is null where the mean size is within the margin. Agreement between methods doesn't show that they're right.", "quantities": [{"quantity": "the mean surface energy of its two faces, in J/m²", "methods_and_checks": ["Single points, in VASP unless another code is named, on r²SCAN+rVV10 structures that the learned potential PET-MAD searched, at 0 K with static nuclei. One-shot HSE06 is HSE06's energy and levels on r²SCAN+rVV10's orbitals, without self-consistency. r²SCAN+rVV10's bare surface energies, as means over Wulff shapes, against 17 measured on oxides, nearly all by calorimetry on powders: 28% off on average (our mark is 25%), and 7 are too large in size; the changes between them are 79% off (mark 50%), and 37 of 49 go the right way. This missed our marks. The measurements disagree too: monoclinic ZrO2 has 3.45 J/m² by its heat of solution (Radha et al., 2009), and 1.93 by that of adsorbing water (Drazin and Castro, 2015). r²SCAN+rVV10's shifts of the outer atoms, against 18 from diffraction on TiO2, Al2O3, MgO and ZnO: 64% off on average (our mark is 40%), and 12 are too large in size; 16 of 18 have the right sign. This missed our marks. A search with twice the effort, from another seed, found a lower form, by over 0.02 J/m², in 0 of 40 bare films that keep their phase. The largest gain was 0.00 J/m², or 0% of their mean surface energy. The records give the forms so found, but a film with no such start may have missed as much."], "members": [{"member": "HfO2", "note": "It keeps its phase only while its symmetry is held.", "r²SCAN+rVV10": 2.222, "r²SCAN": 1.933, "PBEsol": 1.863, "LDA": 2.201, "one-shot HSE06": 1.801, "HSE06": 1.798}, {"member": "ZrO2", "note": "A film that we count as having left this phase is 0.51 J/m² lower in r²SCAN+rVV10. Any faces with which it leaves its phase are passed over, so its faces needn't be those that it has at other thicknesses.", "r²SCAN+rVV10": 2.078, "r²SCAN": 1.814, "PBEsol": 1.772, "LDA": 2.105, "one-shot HSE06": 1.728, "HSE06": 1.728}, {"member": "Hf0.5Zr0.5O2", "note": "It has left its phase, as it was cut, and its middle fits the monoclinic (P2₁/c) crystal."}], "agreement": {"margin": 0.02, "all methods": {"on_each_member's_sign": {"agree": 2, "disagree": 0}, "on_each_pair's_order": {"agree": 1, "disagree": 0}}, "r²SCAN against r²SCAN+rVV10": {"on_each_member's_sign": {"agree": 2, "disagree": 0}, "on_each_pair's_order": {"agree": 1, "disagree": 0}, "mean_difference": -0.276, "mean_absolute_difference_as_percent_of_the_mean_size": 12.9, "mean_absolute_difference_in_changes_between_members_as_percent_of_their_mean_size": 17.4}, "PBEsol against r²SCAN+rVV10": {"on_each_member's_sign": {"agree": 2, "disagree": 0}, "on_each_pair's_order": {"agree": 1, "disagree": 0}, "mean_difference": -0.332, "mean_absolute_difference_as_percent_of_the_mean_size": 15.5, "mean_absolute_difference_in_changes_between_members_as_percent_of_their_mean_size": 36.8}, "LDA against r²SCAN+rVV10": {"on_each_member's_sign": {"agree": 2, "disagree": 0}, "on_each_pair's_order": {"agree": 1, "disagree": 0}, "mean_difference": 0.003, "mean_absolute_difference_as_percent_of_the_mean_size": 1.1, "mean_absolute_difference_in_changes_between_members_as_percent_of_their_mean_size": 33.3}, "one-shot HSE06 against r²SCAN+rVV10": {"on_each_member's_sign": {"agree": 2, "disagree": 0}, "on_each_pair's_order": {"agree": 1, "disagree": 0}, "mean_difference": -0.385, "mean_absolute_difference_as_percent_of_the_mean_size": 17.9, "mean_absolute_difference_in_changes_between_members_as_percent_of_their_mean_size": 49.3}, "HSE06 against r²SCAN+rVV10": {"on_each_member's_sign": {"agree": 2, "disagree": 0}, "on_each_pair's_order": {"agree": 1, "disagree": 0}, "mean_difference": -0.387, "mean_absolute_difference_as_percent_of_the_mean_size": 18.0, "mean_absolute_difference_in_changes_between_members_as_percent_of_their_mean_size": 51.4}}}, {"quantity": "the film's energy over the compound's usual crystal, in meV per cation", "methods_and_checks": ["Single points, in VASP unless another code is named, on r²SCAN+rVV10 structures that the learned potential PET-MAD searched, at 0 K with static nuclei. One-shot HSE06 is HSE06's energy and levels on r²SCAN+rVV10's orbitals, without self-consistency. r²SCAN+rVV10's bare surface energies, as means over Wulff shapes, against 17 measured on oxides, nearly all by calorimetry on powders: 28% off on average (our mark is 25%), and 7 are too large in size; the changes between them are 79% off (mark 50%), and 37 of 49 go the right way. This missed our marks. The measurements disagree too: monoclinic ZrO2 has 3.45 J/m² by its heat of solution (Radha et al., 2009), and 1.93 by that of adsorbing water (Drazin and Castro, 2015). r²SCAN+rVV10's shifts of the outer atoms, against 18 from diffraction on TiO2, Al2O3, MgO and ZnO: 64% off on average (our mark is 40%), and 12 are too large in size; 16 of 18 have the right sign. This missed our marks. A search with twice the effort, from another seed, found a lower form, by over 0.02 J/m², in 0 of 40 bare films that keep their phase. The largest gain was 0.00 J/m², or 0% of their mean surface energy. The records give the forms so found, but a film with no such start may have missed as much."], "members": [{"member": "HfO2", "note": "It keeps its phase only while its symmetry is held.", "r²SCAN+rVV10": 643.0, "r²SCAN": 595.8, "PBEsol": 566.8, "LDA": 624.9, "one-shot HSE06": 573.0, "HSE06": 571.5}, {"member": "ZrO2", "note": "A film that we count as having left this phase is 0.51 J/m² lower in r²SCAN+rVV10. Any faces with which it leaves its phase are passed over, so its faces needn't be those that it has at other thicknesses.", "r²SCAN+rVV10": 551.1, "r²SCAN": 507.6, "PBEsol": 496.5, "LDA": 551.2, "one-shot HSE06": 504.3, "HSE06": 502.9}, {"member": "Hf0.5Zr0.5O2", "note": "It has left its phase, as it was cut, and its middle fits the monoclinic (P2₁/c) crystal.", "r²SCAN+rVV10": 450.4, "r²SCAN": 392.1, "PBEsol": 377.8, "LDA": 438.4, "one-shot HSE06": 360.0, "HSE06": 359.4}], "agreement": {"margin": 3.0, "all methods": {"on_each_member's_sign": {"agree": 3, "disagree": 0}, "on_each_pair's_order": {"agree": 3, "disagree": 0}}, "r²SCAN against r²SCAN+rVV10": {"on_each_member's_sign": {"agree": 3, "disagree": 0}, "on_each_pair's_order": {"agree": 3, "disagree": 0}, "mean_difference": -49.7, "mean_absolute_difference_as_percent_of_the_mean_size": 9.1, "mean_absolute_difference_in_changes_between_members_as_percent_of_their_mean_size": 7.7}, "PBEsol against r²SCAN+rVV10": {"on_each_member's_sign": {"agree": 3, "disagree": 0}, "on_each_pair's_order": {"agree": 3, "disagree": 0}, "mean_difference": -67.8, "mean_absolute_difference_as_percent_of_the_mean_size": 12.4, "mean_absolute_difference_in_changes_between_members_as_percent_of_their_mean_size": 11.2}, "LDA against r²SCAN+rVV10": {"on_each_member's_sign": {"agree": 3, "disagree": 0}, "on_each_pair's_order": {"agree": 3, "disagree": 0}, "mean_difference": -10.0, "mean_absolute_difference_as_percent_of_the_mean_size": 1.8, "mean_absolute_difference_in_changes_between_members_as_percent_of_their_mean_size": 9.4}, "one-shot HSE06 against r²SCAN+rVV10": {"on_each_member's_sign": {"agree": 3, "disagree": 0}, "on_each_pair's_order": {"agree": 3, "disagree": 0}, "mean_difference": -69.1, "mean_absolute_difference_as_percent_of_the_mean_size": 12.6, "mean_absolute_difference_in_changes_between_members_as_percent_of_their_mean_size": 22.6}, "HSE06 against r²SCAN+rVV10": {"on_each_member's_sign": {"agree": 3, "disagree": 0}, "on_each_pair's_order": {"agree": 3, "disagree": 0}, "mean_difference": -70.2, "mean_absolute_difference_as_percent_of_the_mean_size": 12.8, "mean_absolute_difference_in_changes_between_members_as_percent_of_their_mean_size": 22.2}}}, {"quantity": "the film's gap, in eV", "methods_and_checks": ["Single points, in VASP unless another code is named, on r²SCAN+rVV10 structures that the learned potential PET-MAD searched, at 0 K with static nuclei. One-shot HSE06 is HSE06's energy and levels on r²SCAN+rVV10's orbitals, without self-consistency. The crystals' ionisation energies in HSE06, one-shot or self-consistent, against 9 from photoemission on oxides and GaN: 7% off on average (our mark is 10%), and 3 are too large in size; the changes between them are 71% off (mark 50%), and 24 of 27 go the right way. This missed our marks. A search with twice the effort, from another seed, found a lower form, by over 0.02 J/m², in 0 of 40 bare films that keep their phase. The largest gain was 0.00 J/m², or 0% of their mean surface energy. The records give the forms so found, but a film with no such start may have missed as much. One-shot gaps are wider than self-consistent ones by 10% in TiO2, 32% in CeO2, and within 5% of them in our other compounds that had both."], "members": [{"member": "HfO2", "note": "It keeps its phase only while its symmetry is held.", "r²SCAN+rVV10": 3.95, "one-shot HSE06": 5.22, "HSE06": 5.1}, {"member": "ZrO2", "note": "A film that we count as having left this phase is 0.51 J/m² lower in r²SCAN+rVV10. Any faces with which it leaves its phase are passed over, so its faces needn't be those that it has at other thicknesses.", "r²SCAN+rVV10": 3.65, "one-shot HSE06": 4.87, "HSE06": 4.74}, {"member": "Hf0.5Zr0.5O2", "note": "It has left its phase, as it was cut, and its middle fits the monoclinic (P2₁/c) crystal.", "r²SCAN+rVV10": 4.04, "one-shot HSE06": 5.25, "HSE06": 5.13}], "agreement": {"margin": 0.05, "all methods": {"on_each_member's_sign": {"agree": 3, "disagree": 0}, "on_each_pair's_order": {"agree": 2, "disagree": 0, "too_close_to_tell": 1}}, "one-shot HSE06 against r²SCAN+rVV10": {"on_each_member's_sign": {"agree": 3, "disagree": 0}, "on_each_pair's_order": {"agree": 2, "disagree": 0, "too_close_to_tell": 1}, "mean_difference": 1.23, "mean_absolute_difference_as_percent_of_the_mean_size": 31.8, "mean_absolute_difference_in_changes_between_members_as_percent_of_their_mean_size": 15.4}, "HSE06 against r²SCAN+rVV10": {"on_each_member's_sign": {"agree": 3, "disagree": 0}, "on_each_pair's_order": {"agree": 2, "disagree": 0, "too_close_to_tell": 1}, "mean_difference": 1.11, "mean_absolute_difference_as_percent_of_the_mean_size": 28.6, "mean_absolute_difference_in_changes_between_members_as_percent_of_their_mean_size": 15.4}}}, {"quantity": "the crystal's ionisation energy through the film's faces, as their mean, in eV", "methods_and_checks": ["Single points, in VASP unless another code is named, on r²SCAN+rVV10 structures that the learned potential PET-MAD searched, at 0 K with static nuclei. One-shot HSE06 is HSE06's energy and levels on r²SCAN+rVV10's orbitals, without self-consistency. The crystals' ionisation energies in HSE06, one-shot or self-consistent, against 9 from photoemission on oxides and GaN: 7% off on average (our mark is 10%), and 3 are too large in size; the changes between them are 71% off (mark 50%), and 24 of 27 go the right way. This missed our marks. A search with twice the effort, from another seed, found a lower form, by over 0.02 J/m², in 0 of 40 bare films that keep their phase. The largest gain was 0.00 J/m², or 0% of their mean surface energy. The records give the forms so found, but a film with no such start may have missed as much. One-shot gaps are wider than self-consistent ones by 10% in TiO2, 32% in CeO2, and within 5% of them in our other compounds that had both."], "members": [{"member": "HfO2", "note": "It keeps its phase only while its symmetry is held.", "r²SCAN+rVV10": 8.32, "one-shot HSE06": 9.04, "HSE06": 9.06}, {"member": "ZrO2", "note": "A film that we count as having left this phase is 0.51 J/m² lower in r²SCAN+rVV10. Any faces with which it leaves its phase are passed over, so its faces needn't be those that it has at other thicknesses.", "r²SCAN+rVV10": 8.12, "one-shot HSE06": 8.84, "HSE06": 8.87}, {"member": "Hf0.5Zr0.5O2", "note": "It has left its phase, as it was cut, and its middle fits the monoclinic (P2₁/c) crystal."}], "agreement": {"margin": 0.05, "all methods": {"on_each_member's_sign": {"agree": 2, "disagree": 0}, "on_each_pair's_order": {"agree": 1, "disagree": 0}}, "one-shot HSE06 against r²SCAN+rVV10": {"on_each_member's_sign": {"agree": 2, "disagree": 0}, "on_each_pair's_order": {"agree": 1, "disagree": 0}, "mean_difference": 0.72, "mean_absolute_difference_as_percent_of_the_mean_size": 8.8, "mean_absolute_difference_in_changes_between_members_as_percent_of_their_mean_size": 0.0}, "HSE06 against r²SCAN+rVV10": {"on_each_member's_sign": {"agree": 2, "disagree": 0}, "on_each_pair's_order": {"agree": 1, "disagree": 0}, "mean_difference": 0.745, "mean_absolute_difference_as_percent_of_the_mean_size": 9.1, "mean_absolute_difference_in_changes_between_members_as_percent_of_their_mean_size": 5.0}}}, {"quantity": "the mean surface stress, in N/m", "methods_and_checks": ["Single points, in VASP unless another code is named, on r²SCAN+rVV10 structures that the learned potential PET-MAD searched, at 0 K with static nuclei. One-shot HSE06 is HSE06's energy and levels on r²SCAN+rVV10's orbitals, without self-consistency. It hasn't been checked against measurements. A search with twice the effort, from another seed, found a lower form, by over 0.02 J/m², in 0 of 40 bare films that keep their phase. The largest gain was 0.00 J/m², or 0% of their mean surface energy. The records give the forms so found, but a film with no such start may have missed as much."], "members": [{"member": "HfO2", "note": "It keeps its phase only while its symmetry is held.", "r²SCAN+rVV10": 6.14}, {"member": "ZrO2", "note": "A film that we count as having left this phase is 0.51 J/m² lower in r²SCAN+rVV10. Any faces with which it leaves its phase are passed over, so its faces needn't be those that it has at other thicknesses.", "r²SCAN+rVV10": 5.71}, {"member": "Hf0.5Zr0.5O2", "note": "It has left its phase, as it was cut, and its middle fits the monoclinic (P2₁/c) crystal."}]}]}